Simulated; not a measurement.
{"formula": "Zn4SeS3", "space_group": "R3m", "property": "infrared spectrum", "method": {"name": "r²SCAN, from the harmonic vibrations at Γ and the Born charges", "program": "dft", "known_error": "In our tests of r²SCAN on 200 measured infrared and Raman lines of 41 crystals, half of the frequencies were within 1.6% and nine in ten within 7%, soft ones worst, but no intensity was compared with a measurement."}, "notes": ["By symmetry, the optical modes are 7A1 + 7E, seen in both Raman and infrared spectra.", "Only a few kinds of bond are examined in naming a mode's motion, so it may also stretch others.", "The lines are at their harmonic, transverse frequencies. Stability away from Γ wasn't calculated. Intensities are areas, averaged over directions and for a mole of the formula as it's written. A relative one has the largest as 100. Brackets give the direction of the field that is absorbed. Only the main shares of the kinetic energy are given.", "The remaining notes are on the crystal's structure and ground state.", "The gap in r²SCAN is typically 20 to 30% too narrow, by our tests."], "values": {"infrared_active_lines": 14, "strongest_line_cm-1": 265, "its_intensity_km_per_mol": 1053, "total_intensity_km_per_mol": 2003, "highest_polar_longitudinal_frequency_cm-1": 338, "lines": [{"frequency_cm-1": 50, "symmetry": "E (⊥ c)", "relative_intensity": 0, "raman_active": true, "kinetic_energy": "Zn 59%, Se 30%"}, {"frequency_cm-1": 56, "symmetry": "E (⊥ c)", "relative_intensity": 0, "raman_active": true, "kinetic_energy": "Zn 72%, S 27%"}, {"frequency_cm-1": 69, "symmetry": "E (⊥ c)", "relative_intensity": 0, "raman_active": true, "kinetic_energy": "Zn 74%, S 23%"}, {"frequency_cm-1": 129, "symmetry": "A1 (∥ c)", "relative_intensity": 0, "raman_active": true, "kinetic_energy": "Zn 63%, Se 26%"}, {"frequency_cm-1": 139, "symmetry": "A1 (∥ c)", "relative_intensity": 0, "raman_active": true, "kinetic_energy": "Zn 79%, S 21%"}, {"frequency_cm-1": 193, "symmetry": "A1 (∥ c)", "relative_intensity": 0, "raman_active": true, "kinetic_energy": "Zn 96%"}, {"frequency_cm-1": 223, "symmetry": "E (⊥ c)", "relative_intensity": 23, "raman_active": true, "kinetic_energy": "Zn 52%, Se 48%", "motion": "stretches Zn–Se"}, {"frequency_cm-1": 227, "symmetry": "A1 (∥ c)", "relative_intensity": 23, "raman_active": true, "kinetic_energy": "Se 49%, Zn 46%", "motion": "stretches Zn–Se"}, {"frequency_cm-1": 265, "symmetry": "E (⊥ c)", "relative_intensity": 100, "raman_active": true, "kinetic_energy": "S 69%, Zn 31%", "motion": "stretches Zn–S"}, {"frequency_cm-1": 271, "symmetry": "E (⊥ c)", "relative_intensity": 0, "raman_active": true, "kinetic_energy": "S 73%, Zn 27%", "motion": "stretches Zn–S"}, {"frequency_cm-1": 277, "symmetry": "E (⊥ c)", "relative_intensity": 3, "raman_active": true, "kinetic_energy": "S 75%, Zn 25%", "motion": "stretches Zn–S"}, {"frequency_cm-1": 290, "symmetry": "A1 (∥ c)", "relative_intensity": 40, "raman_active": true, "kinetic_energy": "S 69%, Zn 25%", "motion": "stretches Zn–S"}, {"frequency_cm-1": 334, "symmetry": "A1 (∥ c)", "relative_intensity": 0, "raman_active": true, "kinetic_energy": "S 87%", "motion": "stretches Zn–S"}, {"frequency_cm-1": 337, "symmetry": "A1 (∥ c)", "relative_intensity": 0, "raman_active": true, "kinetic_energy": "S 81%, Zn 19%", "motion": "stretches Zn–S"}]}, "structure": {"cell": {"a": 3.859, "c": 37.837}, "sites": [["Zn", "3a", 0, 0, 0], ["Zn", "3a", 0, 0, 0.2445], ["Zn", "3a", 0, 0, 0.4963], ["Zn", "3a", 0, 0, 0.748], ["Se", "3a", 0, 0, 0.3092], ["S", "3a", 0, 0, 0.0615], ["S", "3a", 0, 0, 0.558], ["S", "3a", 0, 0, 0.8097]], "relaxed_in": "r²SCAN", "starting_structure": "a calculated one from the Alexandria database"}, "ground_state": {"method": "r²SCAN", "program": "dft", "energy_above_hull_meV_per_atom": 10, "magnetic_order": "none"}, "notes_on_the_results": {"notes": ["The Born charges, as means over directions and each element's atoms, are 2.01 for Zn, −1.87 for Se and −2.05 for S."]}, "run_times": {"this_property": ["r²SCAN DFPT Γ-point phonons, permittivity and Born charges with their ground state (8 atoms, 98 k-points, 392-point k-mesh for the density and further k-points of its own for the field's response): 34 s on 16 vCPUs (AMD EPYC)."]}}